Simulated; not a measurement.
{"material": "Ni(111) on Ti₂N(110) (anti-rutile structure)", "family": "metal films on ceramics with which they would react", "design": {"metal": "Ni(111)", "substrate": "Ti2N(110)"}, "interface": "Ni(111) on Ti₂N(110) (anti-rutile structure)", "metal_structure": "fcc", "model": "A clean film on a clean face, at 0 K. It is strained to a common cell with at least six of its atoms to a layer, and never to a smaller one or a multiple of that, even where the two lattices match, so it usually meets the face at many different sites. The work of adhesion is the work to part them, or twice the metal's surface energy if that is less. The contact angle follows from it by the Young–Dupré equation.", "method": "r²SCAN+rVV10 with PAW at 450 eV, in the DFT code. The learned potential PET-MAD searched for the face's reconstruction and the film's placing, and DFT relaxed the lowest that it found, with the ceramic's lower half held and the film's outer layers rigid. There is no dipole correction. Each material's crystal and surface energy, and an insulator's band edges, were calculated once beforehand, and aren't among this design's timed runs.", "check_against_measurements": {"summary": "This method failed its check. On 45 pairs that would react, changes in the work of adhesion were 1.3 J/m² from those of liquid drops, mostly read at second hand, where 0.45 was allowed and predicting none gives 0.94. Under half of the large changes had the right sign. The drops' works were divided by 0.78, for temperature. A real drop lies on the products of its reaction, while this film lies on the unreacted crystal. The angle was not scored, and the height and any barrier are unchecked.", "properties": {}}, "warnings": ["The pair was screened for reactions by a potential with no spin, which can miss this metal's."], "caution": "Some of these results are doubtful; see the notes after them.", "work_of_adhesion_J_per_m2": 3.82, "work_to_part_J_per_m2": 3.82, "work_to_part_before_sides_relax_J_per_m2": 4.86, "work_to_part_by_PET_MAD_J_per_m2": 3.62, "given_back_as_sides_relax_J_per_m2": {"film": 0.76, "ceramic": 0.28}, "contact_angle_degrees": 57, "metal_surface_energy_J_per_m2": 2.47, "ceramic_surface_energy_mean_of_both_faces_J_per_m2": 2.87, "first_layer_above_highest_ceramic_atom_angstrom": 1.48, "first_layer_to_nearest_ceramic_atom": {"Ni–Ti": {"least_angstrom": 2.21, "mean_angstrom": 2.5, "film_atoms": 12, "film_atoms_near_the_least": 6, "near_means_within_angstrom": 0.35}, "Ni–N": {"least_angstrom": 1.95, "mean_angstrom": 3.15, "film_atoms": 12, "film_atoms_near_the_least": 1, "near_means_within_angstrom": 0.35}}, "in_the_top_angstrom_of_a_cell_of_the_bare_face": "1 Ti", "area_angstrom2": 63.1, "film_principal_strains": [0.0665, -0.0528], "angle_as_laid_between_film_shortest_in_plane_bond_and_face_shortest_repeat_degrees": 27.1, "k_mesh": [4, 3, 1], "crystals": ["Ti₂N is indexed in P42/mnm, with a = 4.925 Å, c = 3.019 Å, as DFT relaxed it. It started from the Crystallography Open Database's entry 1100031, which PET-MAD relaxed first."], "structure_relaxed_by_PET_MAD": {"cell_angstrom": [[-6.965, 0.0, 0.0], [0.0, -9.056, 0.0], [0.0, 0.0, 28.217]], "elements": ["Ti", "Ti", "Ti", "N", "N", "N", "Ti", "Ti", "Ti", "Ti", "Ti", "Ti", "N", "N", "N", "Ti", "Ti", "Ti", "Ti", "Ti", "Ti", "Ti", "Ti", "Ti", "Ti", "Ti", "Ti", "N", "N", "N", "N", "N", "N", "Ti", "Ti", "Ti", "Ti", "Ti", "Ti", "N", "N", "N", "Ti", "Ti", "Ti", "Ti", "Ti", "Ti", "N", "N", "N", "Ti", "Ti", "Ti", "Ni", "Ni", "Ni", "Ni", "Ni", "Ni", "Ni", "Ni", "Ni", "Ni", "Ni", "Ni", "Ni", "Ni", "Ni", "Ni", "Ni", "Ni", "Ni", "Ni", "Ni", "Ni", "Ni", "Ni", "Ni", "Ni", "Ni", "Ni", "Ni", "Ni", "Ni", "Ni", "Ni", "Ni", "Ni", "Ni", "Ni", "Ni", "Ni", "Ni", "Ni", "Ni", "Ni", "Ni", "Ni", "Ni", "Ni", "Ni"], "positions_angstrom": [[-3.482, -6.04, 5.5], [-3.482, -3.021, 5.5], [-3.482, -0.002, 5.5], [-3.484, -4.53, 6.791], [-3.484, -1.511, 6.791], [-3.484, -7.548, 6.791], [-5.59, -4.53, 6.793], [-5.59, -1.511, 6.793], [-5.59, -7.548, 6.793], [-1.378, -4.53, 6.791], [-1.378, -1.511, 6.791], [-1.378, -7.548, 6.791], [-0.001, -6.039, 6.722], [-0.001, -3.02, 6.722], [-0.001, -0.002, 6.722], [-3.483, -6.038, 8.202], [-3.483, -3.02, 8.202], [-3.483, -0.001, 8.202], [-0.001, -6.037, 8.864], [-0.001, -3.019, 8.864], [-0.001, -0.0, 8.864], [-2.067, -4.528, 10.272], [-2.067, -1.509, 10.272], [-2.067, -7.546, 10.272], [-4.898, -4.528, 10.272], [-4.898, -1.509, 10.272], [-4.898, -7.546, 10.272], [0.0, -4.528, 10.272], [0.0, -1.509, 10.272], [0.0, -7.546, 10.272], [-3.482, -6.037, 10.272], [-3.482, -3.019, 10.272], [-3.482, 0.0, 10.272], [-0.012, -6.037, 11.671], [-0.004, -3.016, 11.685], [-0.012, 0.0, 11.676], [-3.427, -6.051, 12.352], [-3.424, -3.016, 12.347], [-3.434, 0.011, 12.355], [-3.43, -4.521, 13.779], [-3.435, -1.514, 13.786], [-3.423, -7.55, 13.748], [-5.526, -4.571, 13.738], [-5.535, -1.459, 13.755], [-5.557, -7.538, 13.995], [-1.329, -4.527, 13.955], [-1.334, -1.51, 13.962], [-1.305, -7.546, 14.069], [0.033, -6.054, 13.664], [0.034, -3.015, 13.739], [0.032, 0.02, 13.678], [-3.433, -6.062, 15.161], [-3.573, -3.02, 15.182], [-3.479, 0.013, 15.162], [-8.072, -5.411, 16.328], [-9.131, -7.585, 16.733], [-7.92, -0.636, 16.349], [-8.695, -3.058, 16.599], [-10.284, -4.879, 17.043], [-11.555, -7.507, 16.766], [-10.08, -1.067, 17.076], [-11.766, -3.023, 17.079], [-5.59, -5.319, 16.329], [-6.841, -7.473, 16.533], [-5.512, -0.722, 16.498], [-6.54, -3.036, 15.598], [-6.823, -4.15, 18.15], [-7.989, -6.541, 18.654], [-6.821, 0.256, 18.567], [-8.066, -1.964, 18.625], [-9.033, -4.334, 18.817], [-10.324, -6.651, 18.724], [-9.122, 0.23, 18.791], [-10.397, -2.271, 18.891], [-11.568, -4.449, 18.875], [-5.709, -6.572, 18.678], [-11.452, 0.157, 18.721], [-5.775, -1.915, 18.772], [-5.691, -3.498, 20.716], [-6.852, -5.762, 20.716], [-5.691, 1.03, 20.716], [-6.852, -1.234, 20.716], [-8.012, -3.498, 20.716], [-9.173, -5.762, 20.716], [-8.012, 1.03, 20.716], [-9.173, -1.234, 20.716], [-10.334, -3.498, 20.716], [-11.495, -5.762, 20.716], [-10.334, 1.03, 20.716], [-11.495, -1.234, 20.716], [-8.012, -5.007, 22.717], [-9.173, -7.271, 22.717], [-8.012, -0.479, 22.717], [-9.173, -2.743, 22.717], [-10.334, -5.007, 22.717], [-11.495, -7.271, 22.717], [-10.334, -0.479, 22.717], [-11.495, -2.743, 22.717], [-5.691, -5.007, 22.717], [-6.852, -7.271, 22.717], [-5.691, -0.479, 22.717], [-6.852, -2.743, 22.717]]}, "structure_relaxed_by_DFT": {"cell_angstrom": [[-6.965, 0.0, 0.0], [0.0, -9.056, 0.0], [0.0, 0.0, 28.217]], "elements": ["Ti", "Ti", "Ti", "N", "N", "N", "Ti", "Ti", "Ti", "Ti", "Ti", "Ti", "N", "N", "N", "Ti", "Ti", "Ti", "Ti", "Ti", "Ti", "Ti", "Ti", "Ti", "Ti", "Ti", "Ti", "N", "N", "N", "N", "N", "N", "Ti", "Ti", "Ti", "Ti", "Ti", "Ti", "N", "N", "N", "Ti", "Ti", "Ti", "Ti", "Ti", "Ti", "N", "N", "N", "Ti", "Ti", "Ti", "Ni", "Ni", "Ni", "Ni", "Ni", "Ni", "Ni", "Ni", "Ni", "Ni", "Ni", "Ni", "Ni", "Ni", "Ni", "Ni", "Ni", "Ni", "Ni", "Ni", "Ni", "Ni", "Ni", "Ni", "Ni", "Ni", "Ni", "Ni", "Ni", "Ni", "Ni", "Ni", "Ni", "Ni", "Ni", "Ni", "Ni", "Ni", "Ni", "Ni", "Ni", "Ni", "Ni", "Ni", "Ni", "Ni", "Ni", "Ni"], "positions_angstrom": [[-3.482, -6.04, 5.5], [-3.482, -3.021, 5.5], [-3.482, -0.002, 5.5], [-3.484, -4.53, 6.791], [-3.484, -1.511, 6.791], [-3.484, -7.548, 6.791], [-5.59, -4.53, 6.793], [-5.59, -1.511, 6.793], [-5.59, -7.548, 6.793], [-1.378, -4.53, 6.791], [-1.378, -1.511, 6.791], [-1.378, -7.548, 6.791], [-0.001, -6.039, 6.722], [-0.001, -3.02, 6.722], [-0.001, -0.002, 6.722], [-3.483, -6.038, 8.202], [-3.483, -3.02, 8.202], [-3.483, -0.001, 8.202], [-0.001, -6.037, 8.864], [-0.001, -3.019, 8.864], [-0.001, -0.0, 8.864], [-2.067, -4.528, 10.272], [-2.067, -1.509, 10.272], [-2.067, -7.546, 10.272], [-4.898, -4.528, 10.272], [-4.898, -1.509, 10.272], [-4.898, -7.546, 10.272], [0.0, -4.528, 10.272], [0.0, -1.509, 10.272], [0.0, -7.546, 10.272], [-3.482, -6.037, 10.272], [-3.482, -3.019, 10.272], [-3.482, 0.0, 10.272], [-0.009, -6.032, 11.662], [-0.008, -3.018, 11.696], [-0.007, -0.005, 11.668], [-3.449, -6.044, 12.337], [-3.442, -3.014, 12.34], [-3.452, 0.006, 12.338], [-3.456, -4.523, 13.742], [-3.457, -1.506, 13.748], [-3.459, -7.547, 13.708], [-5.572, -4.557, 13.793], [-5.578, -1.478, 13.804], [-5.598, -7.54, 14.028], [-1.34, -4.535, 13.905], [-1.341, -1.5, 13.919], [-1.329, -7.543, 14.018], [0.013, -6.052, 13.695], [0.032, -3.012, 13.801], [0.015, 0.019, 13.711], [-3.451, -6.054, 15.083], [-3.534, -3.01, 15.118], [-3.478, 0.02, 15.083], [-8.059, -5.363, 16.373], [-9.133, -7.539, 16.712], [-7.978, -0.646, 16.413], [-8.86, -3.041, 16.728], [-10.306, -4.991, 17.012], [-11.513, -7.501, 16.775], [-10.207, -0.965, 17.051], [-11.73, -3.033, 16.98], [-5.621, -5.322, 16.37], [-6.826, -7.479, 16.557], [-5.594, -0.698, 16.5], [-6.741, -3.067, 15.744], [-6.821, -4.167, 18.276], [-7.987, -6.565, 18.666], [-6.834, 0.229, 18.607], [-8.028, -1.946, 18.662], [-9.08, -4.346, 18.808], [-10.324, -6.652, 18.756], [-9.141, 0.237, 18.772], [-10.362, -2.257, 18.864], [-11.525, -4.412, 18.856], [-5.703, -6.569, 18.681], [-11.473, 0.178, 18.751], [-5.723, -1.936, 18.75], [-5.682, -3.501, 20.722], [-6.842, -5.765, 20.722], [-5.682, 1.027, 20.722], [-6.842, -1.237, 20.722], [-8.003, -3.501, 20.722], [-9.164, -5.765, 20.722], [-8.003, 1.027, 20.722], [-9.164, -1.237, 20.722], [-10.325, -3.501, 20.722], [-11.486, -5.765, 20.722], [-10.325, 1.027, 20.722], [-11.486, -1.237, 20.722], [-8.003, -5.01, 22.723], [-9.164, -7.274, 22.723], [-8.003, -0.483, 22.723], [-9.164, -2.746, 22.723], [-10.325, -5.01, 22.723], [-11.486, -7.274, 22.723], [-10.325, -0.483, 22.723], [-11.486, -2.746, 22.723], [-5.682, -5.01, 22.723], [-6.842, -7.274, 22.723], [-5.682, -0.483, 22.723], [-6.842, -2.746, 22.723]]}, "notes_on_the_results": {"warnings": ["Some of the ceramic's atoms have moments in the joined cell, so its bare slab was relaxed with spin too, from those moments. That lowered it by 0.19 J/m², with moments that ended at up to 0.35 μB. The work to part allows for this, though only roughly, since the two cells' moments needn't be arranged alike. The ceramic's surface energy doesn't.", "By PET-MAD's energies of known phases, these two would react, by 0.29 eV an atom. This is their contact before any new phase has grown."]}, "run_times": ["search of a film's placings with PET-MAD (102 atoms): 94 s on 16 vCPUs (AMD EPYC).", "r²SCAN+rVV10 relaxation of a slab (102 atoms): 354 s on 60 vCPUs (AMD EPYC).", "r²SCAN+rVV10 relaxation of a slab, 5 runs (48 to 54 atoms): 31 to 3,315 s each on 16 vCPUs (Intel Xeon)."]}